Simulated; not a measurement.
{"formula": "C6H3KN2O4", "space_group": "Cc", "property": "spontaneous polarisation and its reversal", "method": {"name": "r²SCAN+rVV10, by the Berry phase along a path from a relaxed non-polar structure, at 0 K", "program": "The DFT code, with our own scripts for that structure, the path, the branch and the barrier", "known_error": "In our tests on 22 ferroelectric phases, the polarisation at 0 K was typically 28% from the one measured at finite temperature and usually too high, by half or more in all five with barriers under 5 meV per atom. At worst it was 6.6 times the measured one in SrBi₂Ta₂O₉ and 3.5 times in Sn₂P₂S₆, or 1.9 and 2.3 times other published values, which we took up only after seeing those misses. No measurement tests the barrier or the field."}, "notes": ["The polarisation is the change from the reference, a non-polar structure halfway to the reversed crystal, on the one branch that the Berry phase follows over 5 points of a path from there to the crystal, which are interpolated and not relaxed. It is the charge that this route carries, and one that moves other atoms, or turns whole molecules, can give another size or the opposite sign.", "The components add as vectors along the cell's oblique axes, and so aren't projections.", "The reference was relaxed with its symmetry held, and is given with its own axes, origin and order of sites.", "The shifts of the crystal's sites run from the reference to the crystal, and are measured from the mean of the O atoms.", "References were sought only in the crystal's primitive cell. An antipolar order that needs a larger cell wasn't tried, and could lie far lower, even below the crystal.", "The remaining notes are on the crystal's structure and ground state.", "The gap in r²SCAN+rVV10 is typically 20 to 30% too narrow, by our tests."], "caution": "Some of these results are doubtful; see the notes after them.", "structure": {"cell": {"a": 4.207, "b": 12.348, "c": 13.736, "beta": 91.99}, "sites": [["K", "4a", 0, -0.0004, 0], ["C", "4a", -0.0008, 0.4406, 0.7489], ["C", "4a", 0.0984, 0.2716, 0.1069], ["C", "4a", 0.1803, 0.2838, 0.8161], ["C", "4a", 0.3156, 0.216, 0.1814], ["C", "4a", 0.3964, 0.2276, 0.8904], ["C", "4a", 0.4977, 0.2753, 0.2488], ["O", "4a", 0.0656, 0.2064, 0.4429], ["O", "4a", 0.0902, 0.3714, 0.1021], ["O", "4a", 0.4045, 0.128, 0.8956], ["O", "4a", 0.4308, 0.2942, 0.5544], ["N", "4a", 0.1784, 0.3919, 0.8177], ["N", "4a", 0.3193, 0.1078, 0.1801], ["H", "4a", -0.0001, 0.4718, 0.2488], ["H", "4a", 0.244, 0.2497, 0.4975], ["H", "4a", 0.4973, 0.363, 0.2487]], "relaxed_in": "r²SCAN+rVV10", "starting_structure": "a measured one from the Crystallography Open Database"}, "values": {"spontaneous_polarisation_μC_per_cm2": 0.6, "switching_barrier_upper_bound_meV_per_atom": 0.0, "polar_well_depth_upper_bound_meV_per_atom": 0.0, "ideal_switching_field_upper_bound_MV_per_cm": null, "its_components_along_the_axes_μC_per_cm2": {"a": -0.5, "c": -0.4}, "quanta_between_branches_μC_per_cm2": {"a": 18.9, "c": 61.7}, "shifts_along_the_polarisation_Å": {"K": -0.02, "C1": -0.01, "C2": 0.0, "C3": 0.0, "C4": 0.0, "C5": 0.0, "C6": 0.0, "O1": 0.0, "O2": 0.0, "O3": 0.0, "O4": 0.0, "N1": 0.0, "N2": 0.0, "H1": -0.01, "H2": 0.02, "H3": 0.0}, "reference_band_gap_eV": 2.65, "reference_energy_above_the_crystal_meV_per_atom": 0.0, "reference_structure": {"space_group": "C2/c", "cell": {"a": 4.207, "b": 12.349, "c": 13.735, "beta": 91.99}, "sites": [["K", "4a", 0, 0, 0], ["C", "4e", 0, 0.2246, 0.25], ["C", "4e", 0, 0.4405, 0.25], ["C", "8f", 0.1009, 0.272, 0.6083], ["C", "8f", 0.1824, 0.2839, 0.3174], ["O", "8f", 0.0675, 0.2062, 0.9442], ["O", "8f", 0.0928, 0.3717, 0.6032], ["N", "8f", 0.1796, 0.3921, 0.3188], ["H", "4c", 0.25, 0.25, 0], ["H", "4e", 0, 0.137, 0.25], ["H", "4e", 0, 0.5282, 0.25]]}}, "ground_state": {"method": "r²SCAN+rVV10", "program": "dft", "energy_above_hull_meV_per_atom": 185, "magnetic_order": "none"}, "notes_on_the_results": {"notes": ["The energy hardly changes along the path, so the calculation can't tell whether the crystal is polar at all.", "No switching field is given, since the polarisation is under 1 μC/cm².", "The path has a gap at every point that was calculated."]}, "run_times": {"this_property": ["r²SCAN+rVV10 relaxation (32 atoms, 24 k-points, 3 steps): 9 s on 16 vCPUs (AMD EPYC).", "r²SCAN+rVV10 single point (32 atoms, 108 k-points): 11 s on 16 vCPUs (AMD EPYC).", "r²SCAN+rVV10 single point with band energies, 2 runs (32 atoms, 24 k-points): 10 s (bands at 30 k-points) and 12 s (bands at 64 k-points) on 16 vCPUs (AMD EPYC).", "r²SCAN+rVV10 single point with Berry-phase polarisation, 5 runs (32 atoms, 72 k-points): 11 to 15 s each on 16 vCPUs (AMD EPYC), summing to 62 s.", "Together these used 28 vCPU-minutes."]}}